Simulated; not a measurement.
{"formula": "BiCuOSe", "space_group": "P4/nmm", "property": "point defect", "of": {"defect": "F on Se's site"}, "method": {"name": "HSE06 supercell at one k-point, with the atoms held where r²SCAN left them after a search in PBEsol, and corrected for its size", "program": "VASP 6.6.1, with our DFT code for the band gap and the permittivities, and pydefect 0.10.1 for the correction"}, "notes": ["Charges from +1 to −1 were calculated, in a supercell of 64 atoms whose images lie 11.1 Å apart. There, at one mean-value k-point, away from Γ, VASP relaxed nine defect structures with PBEsol, and then, with r²SCAN, the best at each charge that the defect held. A relaxation stops, often at its first step in the second functional, once it is predicted to gain under 4 meV more in the first or 8 meV in the second, and that gain is counted. One that runs out of steps may have up to 50 meV left. The size correction (after Kumagai and Oba) uses a static permittivity of 40 to 136 by axis.", "Only the nearest neighbours are listed, so longer bonds may be left out.", "A shallow level's depth isn't the hybrid's own, since the model takes its mass and permittivity from the study in r²SCAN.", "The remaining notes are on the crystal's structure and ground state.", "The ground state's two gaps alone don't show whether spin–orbit coupling has inverted the bands.", "r²SCAN puts Cu's and Ag's filled d levels too high, so such a compound's gap is typically 0.6 to 1.1 eV too narrow, and can close.", "With spin–orbit coupling a gap in r²SCAN is usually too narrow, unless the bands are inverted, so it needn't be nearer the real one than the gap without."], "values": {"host_band_gap_eV": 1.13, "stable_charges": [1, 0], "transition_levels": [{"charges": "+1/0", "above_valence_band_eV": 1.13, "below_conduction_band_eV": 0.0, "kind": "shallow donor"}]}, "structure": {"origin_choice": 2, "cell": {"a": 3.916, "c": 9.035}, "sites": [["Bi", "2c", 0.25, 0.25, 0.3612], ["Cu", "2a", 0.75, 0.25, 0], ["O", "2b", 0.75, 0.25, 0.5], ["Se", "2c", 0.25, 0.25, 0.8276]], "relaxed_in": "r²SCAN", "starting_structure": "a calculated one from the Materials Project"}, "ground_state": {"method": "r²SCAN", "program": "our DFT code", "energy_above_hull_meV_per_atom": 0, "magnetic_order": "none"}, "notes_on_the_results": {"notes": ["VASP then ran HSE06 on four of the defect's structures and on the perfect cell, with the atoms held. Those are the states that were stable in r²SCAN or might become so, and the hybrid hasn't tested any other charge. The valence-band top is the perfect cell's highest level, moved by r²SCAN's step from its k-point to the true top, and the gap of 1.1 eV is HSE06's by our DFT code. These values leave out spin–orbit coupling, which narrows the ground state's gap by 0.35 eV.", "As the Fermi level rises through the gap, the defect's charge goes from +1 to 0. (+1/0) is shallow: no deeper state of its electron was found, and a hydrogen-like model with a calculated band mass of 0.3 free-electron masses binds it by under 0.01 eV. No negative state was found to be stable in the gap (though the crossing (+1/−1) lies only 0.10 eV inside the conduction band).", "Counting from the valence-band top, the study from r²SCAN's energies, in the same gap, has (+1/0) shallow, under 0.01 eV from the conduction-band bottom by a hydrogen-like model.", "At a charge of +1, it has 2 Bi at 2.45 to 2.51 Å and 3 O at 2.66 to 2.93 Å, where Se had 4 Cu at 2.50 Å (of which 4 Cu are now 3.31 to 3.99 Å away), and lies 0.9 Å off the site."], "on_the_method": {"known_error": "Twenty donors' levels were 0.13 eV from measured ones on average, but the eight deeper than 0.1 eV were 0.3 off and the worst 1.2."}}, "run_times": {"this_property": ["Our DFT code, r²SCAN single point (8 atoms, 64 k-points): 7 s on 4 vCPUs (Intel Xeon).", "Our DFT code, r²SCAN single point (8 atoms, 256 k-points): 6 s on 4 vCPUs (Intel Xeon).", "Our DFT code, HSE06 single point with band energies (8 atoms, 147 k-points, bands at 6 k-points): 1.7 min on 16 vCPUs (Intel Xeon).", "Our DFT code, r²SCAN single point with band energies (8 atoms, 128 k-points, bands at 4 k-points): 8 s on 4 vCPUs (Intel Xeon).", "Our DFT code, r²SCAN DFPT Γ-point phonons, permittivity and Born charges with their ground state (8 atoms, 256 k-points, 1,014-point k-mesh for the density and further k-points of its own for the field's response): 2.1 min on 4 vCPUs (AMD EPYC 9R45).", "Our DFT code, r²SCAN DFPT Γ-point phonons with their ground state (8 atoms, 1,152 k-points): 6 s on one H100 GPU.", "pydefect, finite-size charge corrections, 10 runs: 1 to 4 s each on 4 vCPUs (AMD EPYC), summing to 23 s.", "Its runs, timed or not, include those on the perfect crystal, and the semilocal search for the defect's structures."]}}